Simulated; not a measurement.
{"formula": "Ti3RhGa2", "space_group": "P4/mmm", "property": "magnetic ground state among collinear orders", "method": {"name": "r²SCAN", "program": "dft", "known_error": "On metals with no moment on V to Ni or in an f shell in our tests, it told rightly whether a magnet has a net moment or is an antiferromagnet in 4 of 7, gave moments to 7 of 18 that have no magnetic order, and made weak magnets' moments several times too large. Its competing phases and elements may have used any of our builds. Put on one zero, their energies agreed within 0.13 meV per atom in nine of ten, but about one magnetic run in fifty ended in another state."}, "notes": ["The moments are spins alone, and a site's is that within a sphere whose radius is about 0.4 of its atom's shortest bond.", "A label such as Ti1 counts that element's sites, in the structure's order."], "caution": "Some of these results are doubtful; see the notes after them.", "structure": {"cell": {"a": 2.848, "c": 11.352}, "sites": [["Ti", "1a", 0, 0, 0], ["Ti", "2g", 0, 0, 0.3453], ["Rh", "1d", 0.5, 0.5, 0.5], ["Ga", "2h", 0.5, 0.5, 0.1714]], "relaxed_in": "r²SCAN", "starting_structure": "a calculated one from the Alexandria database"}, "values": {"magnetic_order": "antiferromagnetic", "kind_of_order_is_decided_in_this_method": false, "net_moment_μB_per_formula_unit": 0.0, "site_moments_μB": {"Ti1": [0.06, -0.06], "Ti2": [0.32, -0.32]}, "list_of_orders": [{"order": "the ground state's order (spins opposed in half of the Ti2–Ti2 pairs at 2.85 Å, none at 3.51 Å and none at 7.81 Å)", "energy_meV_per_magnetic_atom": -2.1}, {"order": "parallel spins", "energy_meV_per_magnetic_atom": 0}, {"order": "spins opposed in none of the Ti2–Ti2 pairs at 2.85 Å, none at 3.51 Å and all at 7.81 Å", "energy_meV_per_magnetic_atom": 1.5}, {"order": "spins opposed in half of the Ti2–Ti2 pairs at 2.85 Å, none at 3.51 Å and all at 7.81 Å", "energy_meV_per_magnetic_atom": 1.7}]}, "ground_state": {"method": "r²SCAN", "program": "dft", "energy_above_hull_meV_per_atom": 69}, "notes_on_the_results": {"notes": ["By their coarse meshes of k-points, the list's energies can be several meV off.", "The magnetic order is undecided, since the lowest states are too close to rank with confidence. One of them has a net moment of 0.7 μB per formula unit, and the values are for another. Spins are opposed in half of the Ti2–Ti2 pairs at 2.85 Å and in none at 3.51 Å. The spins form alternating (100) layers, 2.8 Å apart. DFT often gives a metal weak moments that the real one lacks, so this one's may not be real.", "This is the lowest state found from 13 collinear starts. The list's distances and energies, per magnetic atom, are from rougher runs with fewer k-points, on the structure relaxed from parallel spins. With the two compared states relaxed and with the full k-points, this state lies 1.8 meV per magnetic atom below parallel spins. The list leaves out further states, from +4.4 up. The atoms that count as magnetic here are 2/3 of the Ti.", "In its magnetic order, a distortion strains the crystal by up to 0.2%, which is averaged out in the structure that is given."]}}